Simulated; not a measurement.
{"formula": "Fe2Si", "space_group": "Cmcm", "property": "Bader charges", "method": {"name": "r²SCAN, with Bader's analysis of the density", "program": "our DFT code", "known_error": "In our tests on over 100 crystals, our DFT code's and VASP's mean charges of an element differed by 0.01 e in the median, and by about 0.3 e at most, in perchlorates, where our DFT code's match a calculation with all the electrons."}, "notes": ["Sites are numbered by element in the order of the structure's list, and are given only where an element's atoms differ by 0.05 e or more.", "A Bader charge is not an oxidation state: in a salt it's usually smaller, and in an alloy it also counts how the atoms share the space.", "Our own script averages the atoms' charges, and gives any maximum of the density on a bond between two like atoms of a non-metal or metalloid to those atoms.", "Electrons between the atoms, as in an electride, count as an atom's unless the density has a maximum there.", "The remaining notes are on the crystal's structure and ground state.", "r²SCAN puts the magnetic metals Cr, Fe and Co too low in energy beside many of their compounds, so one that has been made can seem unstable, most of all where that element is among its competing phases.", "r²SCAN can give a metal moments that are too large, or that the real one lacks, and can choose the wrong order."], "caution": "The crystal's structure or ground state is in some doubt; see the notes after the results.", "structure": {"cell": {"a": 3.083, "b": 11.508, "c": 3.854}, "sites": [["Fe", "4c", 0, 0.0703, 0.25], ["Fe", "4c", 0, 0.7398, 0.25], ["Si", "4c", 0, 0.4065, 0.25]], "relaxed_in": "r²SCAN", "starting_structure": "a calculated one from the Alexandria database"}, "values": {"mean_charges_e": {"Fe": 0.05, "Si": -0.11}, "charges_of_unlike_sites_e": {"Fe1": -0.02, "Fe2": 0.13}, "mean_basin_volumes_Å3": {"Fe": 10.8, "Si": 12.6}}, "ground_state": {"method": "r²SCAN", "program": "our DFT code", "energy_above_hull_meV_per_atom": 70, "magnetic_order": "ferromagnetic"}, "notes_on_the_results": {"notes": ["The remaining notes are on the crystal's structure and ground state.", "Another structure of this formula, one from the Materials Project in space group P-3m1, lies 42 meV per atom below the crystal."]}, "run_times": {"this_property": ["Our DFT code, r²SCAN single point with Bader charges (6 atoms, 1,536 k-points, spin-polarised): 31 s on 16 vCPUs (AMD EPYC)."]}}